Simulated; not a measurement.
{"formula": "CoTaTe3", "space_group": "P2_1/m", "property": "altermagnetism and spin splitting", "method": {"name": "r²SCAN+rVV10", "program": "dft", "known_error": "Its classing of a given order agreed with a second analysis for all 137 antiferromagnets in our tests, so it is as sure as the calculated order and structure."}, "notes": ["The values leave out spin–orbit coupling.", "The remaining notes are on the crystal's structure and ground state.", "r²SCAN+rVV10 can give a metal moments that are too large, or that the real one lacks, and can choose the wrong order."], "caution": "The crystal's structure or ground state is in some doubt; see the notes after the results.", "structure": {"cell": {"a": 7.5, "b": 3.631, "c": 10.287, "beta": 112.66}, "sites": [["Co", "2e", 0.0198, 0.25, 0.4124], ["Ta", "2e", 0.9709, 0.25, 0.7971], ["Te", "2e", 0.2389, 0.25, 0.6771], ["Te", "2e", 0.3114, 0.25, 0.3419], ["Te", "2e", 0.785, 0.25, -0.0005]], "relaxed_in": "r²SCAN+rVV10", "starting_structure": "a calculated one, made by putting other elements into a structure from the Materials Project or the Crystallography Open Database and relaxing it with the learned potential PET-OMat"}, "values": {"is_altermagnet": false, "largest_spin_moment_within_a_sphere_μB": 1.6}, "ground_state": {"method": "r²SCAN+rVV10", "program": "dft", "energy_above_hull_meV_per_atom": 44, "magnetic_order": "antiferromagnetic", "kind_of_order_is_decided_in_this_method": false}, "notes_on_the_results": {"notes": ["In the calculated order, spins are parallel out to 5.78 Å, and opposed in all of the Co–Co pairs at 6.96 Å and in none at 7.26 Å. The real crystal's pattern can be another.", "It isn't an altermagnet, since a translation takes one spin's atoms to the other's, which makes the two spins' bands the same at every k-point. None of the orders that were searched is one.", "The remaining notes are on the crystal's structure and ground state.", "The magnetic order is undecided, since the lowest states are too close to rank with confidence."]}}